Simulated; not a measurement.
{"formula": "Ni2NbSn", "space_group": "Fm-3m", "property": "relaxed structure and ground state", "method": {"name": "AM05", "program": "VASP 6.6.1", "in_general": "The crystal is relaxed with density functional theory in VASP, a plane-wave PAW code, using AM05, a GGA functional, with spin. DFT starts from a learned potential's guess (PET-MAD or PET-OMat) where that lies near the starting structure, and from the starting structure too where the guess goes far. A few collinear magnetic orders are tried wherever a moment survives, and the relaxation keeps the starting symmetry unless such an order lowers it. All this is at 0 K, for perfectly ordered crystals, without zero-point energy, spin–orbit coupling, a Hubbard U or long-range dispersion forces. VASP gives the energies, forces and stresses, and our own optimiser moves the atoms and the cell, with the stress corrected for the finite cutoff."}, "structure": {"cell": {"a": 6.111}, "sites": [["Ni", "8c", 0.25, 0.25, 0.25], ["Nb", "4a", 0, 0, 0], ["Sn", "4b", 0.5, 0.5, 0.5]], "relaxed_in": "AM05", "starting_structure": "a measured one from the Crystallography Open Database", "before_relaxation": {"space_group": "Fm-3m", "cell": {"a": 6.179}, "sites": [["Ni", "8c", 0.25, 0.25, 0.25], ["Nb", "4a", 0, 0, 0], ["Sn", "4b", 0.5, 0.5, 0.5]]}}, "values": {"volume_Å3_per_atom": 14.27, "density_g_per_cm3": 9.57, "formation_energy_eV_per_atom": -0.252, "band_gap_eV": 0.0, "magnetic_order": "none"}, "measured": ["Measured at an unlisted temperature: a = 6.179 Å (Wernick et al., Materials Letters 2, 90, 1983; COD 1539316). The relaxed volume is 3.3% smaller."], "notes_on_the_results": {"notes": ["Relaxed Ni₂NbSn: space group Fm-3m, 4 atoms in the primitive cell, 14.27 Å³ per atom, 9.57 g/cm³", "Neighbours: Ni has 4 Nb at 2.65 Å, 4 Sn at 2.65 Å and 6 Ni at 3.06 Å. Nb has 8 Ni at 2.65 Å and 6 Sn at 3.06 Å. Sn has 8 Ni at 2.65 Å and 6 Nb at 3.06 Å.", "Formation energy: −0.252 eV per atom, from ferromagnetic fcc Ni (space group Fm-3m), bcc Nb (space group Im-3m) and grey Sn (space group Fd-3m).", "Magnetism: no moments. No lower state came from starting with parallel spins.", "Band gap (AM05): none, so it is a metal. The density of states at the Fermi level, averaged over about 0.1 eV, is 0.59 per eV per atom."]}, "run_times": {"this_calculation": ["VASP, AM05 single point, 3 runs (4 atoms, light settings): from 18 s (432 k-points) to 35 s (432 k-points, spin-polarised) on 16 vCPUs, summing to 77 s.", "The learned potential PET-OMat, finite-difference Hessian to precondition DFT's relaxation, 2 runs (4 atoms): 9 s each on 4 vCPUs (Intel Xeon).", "VASP, AM05 relaxation, 2 runs (4 atoms, 3 steps): 81 s (7×7×7 k-mesh) and 87 s (12×12×12 k-mesh) on 16 vCPUs.", "VASP, AM05 single point with band energies (4 atoms, 9×9×9 k-mesh, bands at 72 k-points): 29 s on 16 vCPUs (Intel Xeon).", "Together these used 74 vCPU-minutes."]}}